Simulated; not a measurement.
{"formula": "TaVMo", "space_group": "P4/nmm", "property": "relaxed structure and formation energy", "method": {"name": "r²SCAN", "program": "dft", "known_error": "On alloys and other crystals with few anions or none in our tests, it missed measured formation enthalpies by 0.05 eV per atom and volumes by 1.5% on average. Its competing phases and elements may have used any of our builds. Put on one zero, their energies agreed within 0.13 meV per atom in nine of ten, but about one magnetic run in fifty ended in another state."}, "notes": ["A learned potential took the relaxation's first steps, and DFT finished it. No distortion of lower symmetry was looked for, except any that an order of spins or orbitals brings, so the crystal may be unstable against one.", "The values with spin–orbit coupling rest on a further run, with no atom moved. All the others leave it out.", "The hull is built from a list of measured and predicted phases of these elements, in the same method. Most of those were relaxed by a learned potential and then loosely by DFT, which in a few left the potential's cell as it was.", "In our tests the cohesive energies of 22 transition metals missed by 0.4 eV per atom on average, and a compound carries its elements' errors in proportion.", "The states at the Fermi level are averaged over about 0.1 eV.", "The formation energy is relative to bcc Ta, bcc V and bcc Mo.", "Our list of phases has no other structure of this formula, so none was compared."], "values": {"formation_energy_eV_per_atom": -0.085, "energy_above_hull_meV_per_atom": 99, "cohesive_energy_eV_per_atom": 6.17, "band_gap_eV": 0.0, "states_at_fermi_level_per_eV_per_atom": 1.03, "unenhanced_sommerfeld_coefficient_mJ_per_K2_per_mol_of_atoms": 2.43, "density_g_per_cm3": 11.62, "volume_Å3_per_atom": 15.62, "magnetic_order": "none", "formation_energy_with_spin_orbit_eV_per_atom": -0.088, "band_gap_with_spin_orbit_eV": 0.0, "states_at_fermi_level_with_spin_orbit_per_eV_per_atom": 1.03, "dimensions_of_bonding": 3, "is_polar": false, "nearest_neighbours_Å": {"V–Mo": 2.65, "Ta–Mo": 2.75}, "neighbours": {"Ta": "5 Mo (4 at 2.75 and 1 at 3.43 Å), 8 Ta (4 at 2.87 and 4 at 3.14 Å) and 1 V at 3.06 Å", "V": "5 Mo (4 at 2.65 and 1 at 2.99 Å), 8 V (4 at 2.71 and 4 at 3.14 Å) and 1 Ta at 3.06 Å", "Mo": "5 V (4 at 2.65 and 1 at 2.99 Å), 5 Ta (4 at 2.75 and 1 at 3.43 Å) and 4 Mo at 3.14 Å"}, "lowest_mixture_of_other_formulas": [{"formula": "Ta2V3Mo", "space_group": "R-3m", "share_of_atoms": 0.615, "formation_energy_eV_per_atom": -0.18, "structure_is_from": "Alexandria"}, {"formula": "Ta2Mo3", "space_group": "I4/mmm", "share_of_atoms": 0.321, "formation_energy_eV_per_atom": -0.199, "structure_is_from": "Alexandria"}, {"formula": "V2Mo3", "space_group": "R-3m", "share_of_atoms": 0.064, "formation_energy_eV_per_atom": -0.137, "structure_is_from": "Alexandria"}], "energy_above_that_mixture_meV_per_atom": 99}, "structure": {"origin_choice": 2, "cell": {"a": 3.145, "c": 9.475}, "sites": [["Ta", "2c", 0.25, 0.25, 0.0957], ["V", "2c", 0.25, 0.25, 0.4182], ["Mo", "2c", 0.25, 0.25, 0.7333]], "relaxed_in": "r²SCAN", "before_relaxation": {"source": "a calculated one from the Alexandria database", "space_group": "P4/nmm", "origin_choice": 2, "cell": {"a": 3.16, "c": 9.521}, "sites": [["Ta", "2c", 0.25, 0.25, 0.0951], ["V", "2c", 0.25, 0.25, 0.4192], ["Mo", "2c", 0.25, 0.25, 0.7337]]}}, "notes_on_the_results": {"notes": ["No lower state came from starting with parallel or opposed spins."]}, "run_times": {"relaxation_and_ground_state": ["The learned potential PET-OMat, first guess at the structure, which DFT may not use (6 atoms): 14 s on 4 vCPUs (AMD EPYC).", "r²SCAN single point, 16 runs: from 5 s (6 atoms, 324 k-points, light settings) to 23 s (12 atoms, 192 k-points, spin-polarised, light settings) on 4 vCPUs, summing to 2.9 min.", "r²SCAN single point (12 atoms, 192 k-points, spin-polarised, light settings): 18 s on 16 vCPUs (AMD EPYC).", "r²SCAN relaxation (6 atoms, 392 k-points, 6 steps): 15 s on 4 vCPUs (AMD EPYC).", "r²SCAN relaxation (6 atoms, 968 k-points, 6 steps): 8 s on 16 vCPUs (AMD EPYC).", "r²SCAN single point with band energies (6 atoms, 486 k-points, bands at 234 k-points): 24 s on 4 vCPUs (Intel Xeon).", "r²SCAN single point with density of states (6 atoms, 243 k-points, 1,944-point k-mesh for the density of states): 9 s on 4 vCPUs (AMD EPYC).", "r²SCAN+SOC single point with density of states (6 atoms, 243 k-points, 1,944-point k-mesh for the density of states): 12 s on 16 vCPUs (AMD EPYC).", "Together these used 26 vCPU-minutes."]}}